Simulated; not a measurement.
{"formula": "K2ZnPo2", "space_group": "Ibam", "property": "refractive index and optical absorption", "method": {"name": "r²SCAN+rVV10 by independent particles, moved to HSE06's gap, without excitons, local fields, phonons or spin–orbit coupling", "program": "dft", "known_error": "In our tests on 54 crystals with direct gaps over 1.2 eV, it missed the refractive index measured below the gap by 3% on average, while Abbe numbers were about a quarter too high, and absorption near the edge was often only half the measured."}, "notes": ["The onsets share the error of HSE06's gap. We have no test against measurement on compounds of Po or At, and in our tests on 56 of Tl, Pb or Bi, HSE06 without spin–orbit coupling missed the measured gap by 0.5 eV on average, and was usually too wide.", "The remaining notes are on the crystal's structure and ground state.", "Nearly all the compounds of Po from which the hull is built are copies of like elements' compounds, so a missing competing phase is likelier than usual.", "Without spin–orbit coupling, the gap in r²SCAN+rVV10 of a compound of Pb, Bi or Po can be far wider than the real one, as it is in PbTe and Bi₂Te₃.", "With spin–orbit coupling a gap in r²SCAN+rVV10 is usually too narrow, so it needn't be nearer the real one than the gap without."], "caution": "Some of these results are doubtful; see the notes after them.", "structure": {"cell": {"a": 7.366, "b": 14.282, "c": 7.067}, "sites": [["K", "8j", 0.1871, 0.3615, 0], ["Zn", "4a", 0, 0, 0.25], ["Po", "8j", 0.1973, 0.1101, 0]], "relaxed_in": "r²SCAN+rVV10", "starting_structure": "a guess, made by putting other elements into another crystal's structure, with its cell estimated from like compounds, by learned potentials and a fit to DFT's volumes"}, "values": {"refractive_index_at_long_wavelengths": 2.42, "electronic_permittivity": 5.84, "refractive_index_at_589_nm": 2.82, "refractive_index_at_589_nm_by_polarisation": {"along a": 2.74, "along b": 2.8, "along c": 2.92}, "birefringence_at_long_wavelengths": 0.142, "birefringence_at_589_nm": 0.182, "abbe_number": null, "onset_of_direct_absorption_at_1_per_μm_eV": 2.09, "onset_above_band_gap_eV": 0.05, "onset_of_direct_absorption_at_10_per_μm_eV": 2.77, "direct_absorption_at_589_nm_per_μm": 1.2, "efficiency_of_an_ideal_solar_cell_0.5_μm_thick_by_direct_absorption_percent": 20.2}, "ground_state": {"method": "r²SCAN+rVV10", "program": "dft", "energy_above_hull_meV_per_atom": 0, "magnetic_order": "none"}, "notes_on_the_results": {"notes": ["Every transition is moved up by 0.28 eV, which makes the least direct gap 2.04 eV, as in HSE06. That is also its band gap.", "The transition across r²SCAN+rVV10's least direct gap, at Γ, is allowed: its Kane energy 2|p|²/m is 5.95 eV, as a mean over polarisations (8.6 along a, 9.2 along b and 0.00 along c). That is summed over the 2 transitions within about 0.03 eV of the lowest. Another strong transition lies only 0.08 eV higher, and isn't counted.", "The polarisations' onsets lie close together: their spread, from where one reaches 1 per μm to where all do, is 0.07 eV.", "Up to 9 eV, the mean ε₂, smoothed by 0.1 eV, has a peak of 10 at 4.9 eV.", "Light of 589 nm lies above the direct gap, so the index there is the real part of a complex one, which we haven't tested and which can change fast with the wavelength. The mean index rises by 0.2628 from 656 to 486 nm, for an Abbe number of 6.9, which doesn't count, since the crystal absorbs at or near those wavelengths.", "Sunlight (AM1.5G) offers 13.8 mA/cm² above the band gap of 2.04 eV, of which a film 500 nm thick on a mirror, with no reflection at its front, absorbs 12.7. With only the radiative loss of a perfect absorber with that gap, a film's efficiency would be 20.2%.", "Spin–orbit coupling, which is left out, narrows the least direct gap by 0.76 eV, and may move the onsets by as much. The absorption at 589 nm could then be much stronger. A solar cell's efficiency could be far from this one."]}, "run_times": {"this_property": ["HSE06 single point with band energies (10 atoms, 32 k-points, bands at 3 k-points): 22 s on 16 vCPUs (AMD EPYC).", "r²SCAN+rVV10 single point with independent-particle optics, 2 runs (10 atoms, 48 k-points): 69 s (1 k-point for the optics, 22 empty bands) and 4.4 min (63 empty bands, k·p interpolation between the k-points) on 4 vCPUs.", "Together these used 28 vCPU-minutes."]}}